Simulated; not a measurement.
{"formula": "Pd3Si", "space_group": "Pnma", "property": "orbital make-up of the electronic states", "method": {"name": "r²SCAN, with Löwdin's projections of the states", "program": "our DFT code", "known_error": "In our tests on 61 crystals, our DFT code and VASP agreed within 0.05 eV on a centre and 1 point on a share nine times in ten, but another choice of orbitals often changes a share by 10 to 60% of itself, and typically moves a centre by 0.1 eV, or by 0.3 for an early metal's d and 0.7 for a metal's p."}, "notes": ["Our DFT code projects the states on free atoms' orbitals, made orthogonal by Löwdin's method, and our own script averages over energy, so counts and shares are approximate.", "A shell's centre is the mean energy of the middle 80% of its filled states, over all its element's atoms, and its marks are the means around their 10% and 90% points. Its count includes its share of the bonds, so a formally empty shell has one too.", "Energies are from the Fermi level, and states are counted down to −12 eV, or −17 for Si 3p. A shell may have gaps between its marks, so its centre is a mean and needn't be a level. Weight in a distant band can pull a mark far out, and the centre too.", "Densities of states are of both spins, and are converged to about 5%, except beside narrow peaks and in dips. Those at the Fermi level are averaged over about 0.1 eV, so beside a steep edge they take in its tail.", "The rest of the states lies in shells that aren't named, such as most elements' outer s, or in no orbital, as between the atoms. Most metals' empty p shells aren't projected on, so their neighbours' counts and shares take in part of that weight."], "caution": "The crystal's structure or ground state is in some doubt; see the notes after the results.", "structure": {"cell": {"a": 5.83, "b": 7.548, "c": 5.276}, "sites": [["Pd", "4c", 0.0056, 0.25, 0.0973], ["Pd", "8d", 0.1777, 0.0525, 0.6758], ["Si", "4c", 0.393, 0.25, 0.9692]], "relaxed_in": "r²SCAN", "starting_structure": "a calculated one from the Materials Project"}, "values": {"filled_shells": {"Pd 4d": {"electrons_per_atom": 9.3, "centre_eV": -3.26, "lower_mark_eV": -5.4, "upper_mark_eV": -1.4}, "Si 3p": {"electrons_per_atom": 2.6, "centre_eV": -4.71, "lower_mark_eV": -6.4, "upper_mark_eV": -1.2}}, "states_at_the_fermi_level_per_eV_per_atom": 0.2, "mean_states_per_eV_per_atom_in_ranges_from_the_fermi_level": {"−1.5 to 0 eV": 0.69, "−0.3 to 0 eV": 0.24, "0 to 0.3 eV": 0.25, "0 to 1.5 eV": 0.29}, "shares_at_the_fermi_level_percent": {"Pd 4d": 54, "Si 3p": 27, "the rest": 20}, "states_at_the_fermi_level_per_eV_per_atom_of_its_element": {"Pd 4d": 0.14, "Si 3p": 0.22}}, "ground_state": {"method": "r²SCAN", "program": "our DFT code", "energy_above_hull_meV_per_atom": 0, "magnetic_order": "none"}, "notes_on_the_results": {"notes": ["Within 1.5 eV of the Fermi level the density of states, per eV and atom and averaged over about 0.1 eV, is highest (1.72) at −1.45 eV. Within 1.5 eV of the Fermi level it is lowest (0.19) at −0.05 eV.", "The remaining notes are on the crystal's structure and ground state.", "Learned potentials relaxed some other structures of this formula and put them higher, and DFT didn't calculate them, so one may still be lower."]}, "run_times": {"this_property": ["Our DFT code, r²SCAN single point with density of states (16 atoms, 210 k-points, 1,287-point k-mesh for the density of states): 57 s on 16 vCPUs (Intel Xeon)."]}}